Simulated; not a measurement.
{"formula": "NaGe3P3", "space_group": "Pmc2_1", "property": "relaxed structure and ground state", "method": {"name": "PBE", "program": "dft", "in_general": "The crystal is relaxed with density functional theory in a plane-wave PAW code, using PBE, a GGA functional, with spin. DFT starts from a learned potential's guess (PET-MAD or PET-OMat) where that lies near the starting structure, and from the starting structure too where the guess goes far. A few collinear magnetic orders are tried wherever a moment survives, and the relaxation keeps the starting symmetry unless such an order lowers it. All this is at 0 K, for perfectly ordered crystals, without zero-point energy, spin–orbit coupling, a Hubbard U or long-range dispersion forces."}, "structure": {"cell": {"a": 3.661, "b": 8.503, "c": 10.536}, "sites": [["Na", "2a", 0, 0.1319, 0], ["Ge", "2a", 0, 0.206, 0.2858], ["Ge", "2a", 0, 0.5016, 0.8525], ["Ge", "2b", 0.5, 0.3187, 0.5863], ["P", "2a", 0, 0.272, 0.7223], ["P", "2b", 0.5, 0.1302, 0.4238], ["P", "2b", 0.5, 0.432, 0.9892]], "relaxed_in": "PBE", "starting_structure": "a measured one from the Crystallography Open Database", "before_relaxation": {"space_group": "Pmc2_1", "cell": {"a": 3.628, "b": 8.407, "c": 10.332}, "sites": [["Na", "2a", 0, 0.13, 0], ["Ge", "2a", 0, 0.2058, 0.277], ["Ge", "2a", 0, 0.4969, 0.8549], ["Ge", "2b", 0.5, 0.3148, 0.588], ["P", "2a", 0, 0.2654, 0.7242], ["P", "2b", 0.5, 0.1288, 0.423], ["P", "2b", 0.5, 0.4323, 0.9948]]}}, "values": {"volume_Å3_per_atom": 23.43, "density_g_per_cm3": 3.38, "formation_energy_eV_per_atom": -0.194, "band_gap_eV": 1.13, "least_direct_gap_eV": 1.45, "magnetic_order": "none"}, "measured": ["Measured at 93 K: a = 3.628 Å, b = 8.407 Å and c = 10.332 Å (Feng et al., Dalton Transactions, 2011; COD 7017702). The relaxed volume is 4.1% larger. In the measured cell, the relaxed fractional coordinates put every atom within 0.10 Å of its measured place. One Ge atom's nearest Na in the measured crystal lies at 2.93 Å, and in the relaxed one those two lie 3.08 Å apart. Either the calculation or the measurement may be at fault, since published coordinates are often much less sure than the cell."], "notes_on_the_results": {"notes": ["Relaxed NaGe₃P₃: space group Pmc2_1, 14 atoms in the primitive cell, 23.43 Å³ per atom, 3.38 g/cm³", "Neighbours: Na has 5 P (2 at 2.99, 2 at 3.14 and 1 at 3.16 Å) and 1 Ge at 3.08 Å. Ge1 has 2 P at 2.42 Å, 1 Ge at 2.58 Å and 1 Na at 3.08 Å. Ge2 has 3 P (1 at 2.39 and 2 at 2.40 Å) and 1 Ge at 2.58 Å [GeP₃, with angles of 98 and 99°]. Ge3 has 4 P (2 at 2.35 and 2 at 2.36 Å) [GeP₄ tetrahedron, angles 102 to 115°]. P1 has 3 Ge (2 at 2.36 and 1 at 2.39 Å) and 1 Na at 3.16 Å. P2 and P3 have 3 Ge at 2.35 to 2.42 Å and 2 Na at 2.99 to 3.14 Å. The shortest Na–Na distance is 3.66 Å.", "Formation energy: −0.194 eV per atom, from bcc Na (space group Im-3m), Ge (space group Fd-3m) and black P (space group Cmce; measured enthalpies usually start from red P or else from white P, which lies higher).", "Magnetism: no moments survive from a start with parallel spins.", "Band gap (PBE): 1.13 eV, indirect, from the zone-boundary point k = (0, 0.5, 0) to the zone-boundary point k = (0.5, 0, 0). The least direct gap is 1.45 eV, at a point near k = (0, 0, 0.39). Here k is in the reciprocal axes of the conventional cell."]}, "run_times": {"this_calculation": ["PBE single point, 2 runs (14 atoms): 44 s (32 k-points, spin-polarised) and 47 s (120 k-points) on 4 vCPUs (Intel Xeon).", "PBE relaxation (14 atoms, 32 k-points, 7 steps): 44 s on 4 vCPUs (Intel Xeon).", "PBE single point with band energies, 3 runs (14 atoms, 32 k-points): from 17 s (bands at 7 k-points) to 84 s (bands at 71 k-points) on 4 vCPUs (Intel Xeon), summing to 2.4 min.", "Together these used 19 vCPU-minutes."]}}